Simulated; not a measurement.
{"formula": "Ca2RhIn6", "space_group": "P-3m1", "property": "optical response and colour of a metal", "method": {"name": "r²SCAN", "program": "dft", "known_error": "In our tests on 21 metals, its reflectance near 633 nm missed the measured one by 4 percentage points in the median, but by 19 to 28 in copper, TiN and AuAl₂, and in an earlier test by 38 in VN."}, "notes": ["The spectrum is that of independent particles, without local fields or spin–orbit coupling. The free electrons' damping isn't calculated, but taken as 0.1 eV. The transitions between bands are smeared by 0.1 eV, and their lifetimes, which would smooth peaks and dips, are left out.", "A reflectance is a flat surface's at normal incidence, and the colour is that of its mirror reflection in daylight. They and ε are means over polarisations. The film is free-standing and has that mean ε, and the sunlight is AM1.5G. The sphere is far smaller than the wavelength, and a value for a range is a mean over photon energy. The dip is the lowest clear local minimum from 390 to 750 nm, and its place is only rough.", "The lowest plasmon is taken as the first energy at which ε₁ rises through zero with an ε₂ under 2, or under 5 if that zero is sharp. The strongest peak of energy loss can lie far higher. Over 8 eV ε₁ often grazes zero, so the plasmon can be many eV wide, and another zero could have counted. Its energy hasn't been tested against measurement."], "values": {"unscreened_plasma_energy_of_free_electrons_eV": 4.39, "least_unscreened_plasma_energy_over_polarisations_eV": 4.19, "polarisation_of_plasmon_and_onset": "along c", "lowest_plasmon_eV": 11.73, "interband_onset_eV": null, "reflectance_percent": {"450 nm": 55, "550 nm": 57, "633 nm": 65, "650 nm": 68}, "permittivity_at_633_nm": {"ε1": -9.4, "ε2": 14}, "dip_in_reflectance": {"wavelength_nm": 470, "reflectance_percent": 55}, "interband_ε2": {"0.5 eV": 90, "0.75 eV": 72, "1 eV": 59, "1.25 eV": 42, "1.5 eV": 26, "2 eV": 13, "3 eV": 13, "5 eV": 5.1}, "plasmonic_quality_−ε1/ε2_at_633_nm": 0.69, "colour_CIELAB": {"L*": 81, "a*": 3, "b*": 2, "C*": 4}, "sunlight_absorbed_by_an_opaque_piece_percent": 32, "daylight_through_a_10_nm_film_percent": 27, "width_of_hyperbolic_range_eV": 0.0, "absorption_of_a_small_sphere_in_water_um2_per_um3": {"400 to 700 nm": 17, "700 to 1350 nm": 3.5}, "mean_interband_ε2_from_800_to_2500_nm": 55}, "structure": {"cell": {"a": 6.355, "c": 6.294}, "sites": [["Ca", "2d", "1/3", "2/3", 0.1477], ["Rh", "1a", 0, 0, 0], ["In", "6i", 0.1713, 0.8287, 0.6907]], "relaxed_in": "r²SCAN", "starting_structure": "a calculated one from the Alexandria database"}, "ground_state": {"method": "r²SCAN", "program": "dft", "energy_above_hull_meV_per_atom": 102, "magnetic_order": "none"}, "notes_on_the_results": {"notes": ["The free electrons' plasma energy is 4.39 eV (4.2 across c and 4.8 along c). The plasmon is given for light polarised along c, where the crystal conducts best. That polarisation's ε₁ first rises through zero at 2.68 eV, but with an ε₂ of 10 that is too damped to count as a plasmon. The lowest zero that is sharp, or has little loss, is the plasmon at 11.73 eV.", "For light polarised along c, the ε₂ of the transitions between bands is already over 1 at 0.3 eV, the lowest energy that is looked at, so no onset is given. A clear window, in which it stays under 1 just above the plasmon, is looked for only where the plasmon lies under 5 eV.", "At 633 nm, depending on the polarisation, it reflects 64% across c and 67% along c, a contrast of 2 points by the unrounded values.", "The absorption of a small sphere of it in water has no strong, clear peak between 0.5 and 5 eV, but rises to 103 μm² per μm³ by 5 eV. The sphere's plasmon needs ε₁ near −3.5 and a small ε₂.", "From 2.69 eV to 3.15 eV, ε₁ is negative for one polarisation and positive for another. But to count as hyperbolic it has to be larger in size than ε₂ in both, and no such range is 0.05 eV wide. Within that stretch it comes nearest at 2.88 eV, where ε is −9.1 + 14i across c and 1.9 + 12i along c."]}, "run_times": {"this_property": ["r²SCAN single point with independent-particle optics (9 atoms, 336 k-points, 137 bands, k·p interpolation between the k-points): 66 s on 4 vCPUs (AMD EPYC)."]}}